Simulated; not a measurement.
{"title": "On amorphous HfOF₂, one Hf atom takes 2 HCOO in exchange for the surface's halide", "sort": "ligand exchange", "process": "A model of a step in thermal atomic layer etching. Materials and reagents are varied systematically, so this pair needn't be a known or workable etch.", "surface": "amorphous HfOF₂. The reacting atom is one of the top Hf atoms, chosen for its bonds to F. As prepared it has 6 F as neighbours, of which 1 F is terminal. But the starting surface here is a rebuilt form that a search found, 0.24 eV below the prepared one in r²SCAN+rVV10, in which the Hf atom has moved 2.1 Å and has 6 F and 1 O as neighbours.", "notation": "Each energy is that of its equation's right side less the left, so it's negative where energy is released. What isn't in square brackets is a gas.", "series": [{"series": "On fluorides and fluorinated surfaces, a metal atom takes 2 HCOO in exchange for the surface's halide", "what_changes": "the surface", "here": "amorphous HfOF₂"}, {"series": "On amorphous HfOF₂, one Hf atom takes 2 of an anionic ligand in exchange for the surface's halide", "what_changes": "the ligand", "here": "HCOO"}, {"series": "On amorphous HfOF₂, one Hf atom takes one HCOO after another", "what_changes": "their number", "here": 2}], "method": {"slab": "The slab is the lowest of 16 melts that were quenched within about 25 ps by the learned potential PET-MAD with D3(BJ). Both its sides were relaxed in r²SCAN+rVV10 before its lowest atoms were held. For this record DFT relaxed all but the 36 held atoms of the slab's 104 (Hf₂₆O₂₆F₅₂), in a periodic cell of 11.80 by 11.80 Å at 90° (1.39 nm²) that is 32.5 Å high.", "dft": "Plane-wave PAW DFT in our DFT code, with a cutoff of 570 eV (around which the plane waves fade out), the Γ point alone, Gaussian smearing of 0.02 eV and a dipole correction. Each gas is one molecule in a box, at the same cutoff. Structures were converged on r²SCAN+rVV10's own forces, to 0.03 eV/Å unless a doubt says otherwise, by our optimiser, in which a learned potential only chooses the next point. Each energy is then a single point with a search for lower electronic states, magnetic ones included. The values in HSE06-D3(BJ), rev-vdW-DF2, RPBE and ωB97M-V are such single points on r²SCAN+rVV10's structures, and not those methods' own minima or saddles. RPBE has no dispersion term, so can put a state that dispersion binds, as it does a large adsorbed molecule, far too high.", "search": "Each changed surface was searched with the potential PET-MAD-S 1.6, learned from r²SCAN without spin, with D3(BJ) added, in 240 to 624 relaxations from random starts, short hot dynamics, ligands placed anew and hops of anions. Only forms in which every ligand is whole and bonded to the reacting atom, and no other metal atom has moved by over 1.6 Å, were counted. Those counts include a deeper search, from new starts and with more moves of anions, for the surface with 2 HCOO on its Hf atom and 2 F fewer and the surface without its Hf atom and 4 F. The vacancy was also searched without the limit on moves, which gained 0.1 eV at most. More starts were then made from these states' forms and their relatives' (with other ligands, or more or fewer, on this slab or a like one), and most were first relaxed and ranked with a second learned potential. Such a start led DFT to the given form of [the starting surface], [the surface with 1 HCOO on its Hf atom and 1 F fewer] and [the surface with 2 HCOO on its Hf atom and 2 F fewer]. This record's counts and times leave out that ranking, and the starts that weren't kept. Molecules' shapes and spins were searched with the learned potential OrbMol-v2. DFT relaxed the lowest one or few of each, and its own lowest is given. A lower form may exist."}, "known_errors": ["This sort missed our check against the temperatures at which chlorosilanes and TiCl₄ begin to etch fluoride powders, which tests only an order. Over 17 cases, the energy of an atom's whole removal from one flat face in r²SCAN+rVV10 put 28 of 38 like pairs (74%) in the measured order, where the mark was 75% and chance gives 50%. Those cases rest on seven slabs, and no other ligand or sort of surface was tested.", "A search with twice the effort and another seed led DFT to a form of one of the changed surfaces over 0.1 eV lower in 11 of 46 repeated cases (by up to 1.33 eV). Those repeats were made without any deeper search. On halides, slabs with 1.5 to 2.1 times the atoms changed 12 cases' energies by 0.076 eV on average (2.1% of their mean size), and by at most 0.22. VASP, on the same structures and where it found the same total moments, changed 26 cases' energies by 0.035 eV on average (1.3% of their mean size), and by at most 0.18. A finer k-mesh changed 24 cases' energies by 0.007 eV on average (0.2% of their mean size), and by at most 0.08.", "With two or more ligands on the atom, one search alone can miss a far lower form. ", "Molecules and crystals passed our check of the changes between like cases, against measured or tabulated enthalpies, which include the vibrations that these energies lack. r²SCAN+rVV10's mean errors, with their shares of the enthalpies' mean size, were 0.17 eV (5%) for 19 sublimations of halides, 0.10 eV (9%) for 13 gaseous dimers and adducts, 0.31 eV (33%) for 9 gas reactions that each exchange two to four F for Cl (half of it from InF₃ alone) and 0.33 eV (35%) for 4 reactions that form gaseous acetylacetonates. In the first two groups its values mostly lie above the enthalpies. On r²SCAN+rVV10's structures the four shares were 4, 8, 50 and 52% in HSE06-D3(BJ); 11, 10, 39 and 46% in rev-vdW-DF2; 43, 42, 41 and 53% in RPBE; 4, 5, 35 and 24% in ωB97M-V.", "Energies are electronic ones, extrapolated to no smearing, with no zero-point, thermal or entropy terms and no spin–orbit coupling. They hold for this slab and coverage, and the slab's size wasn't varied for this case.", "These are differences between minima. No barrier was calculated, nor any decomposition of the ligands, and each gas is the one written molecule, though some would condense or form larger ones."], "doubts": ["An amorphous surface has many unlike sites, and this is one site of one small model."], "values": [{"quantity": "energy to take up the last ligand from its acid", "definition": "[the surface with 1 HCOO on its Hf atom and 1 F fewer] + HCOOH → [the surface with 2 HCOO on its Hf atom and 2 F fewer] + HF", "eV": {"r²SCAN+rVV10": -0.23, "HSE06-D3(BJ)": -0.28, "rev-vdW-DF2": -0.18, "ωB97M-V": -0.25}}, {"quantity": "energy for the atom to leave with its ligands", "definition": "[the surface with 2 HCOO on its Hf atom and 2 F fewer] → [the surface without its Hf atom and 4 F] + HfF₂(HCOO)₂", "eV": {"r²SCAN+rVV10": 4.14, "HSE06-D3(BJ)": 3.7, "rev-vdW-DF2": 3.23, "ωB97M-V": 4.25}}, {"quantity": "energy for the atom to leave as its plain halide", "definition": "[the starting surface] → [the surface without its Hf atom and 4 F] + HfF₄", "eV": {"r²SCAN+rVV10": 3.19, "HSE06-D3(BJ)": 2.64, "rev-vdW-DF2": 2.25, "ωB97M-V": 3.29}}, {"quantity": "energy of the whole removal from this site", "definition": "[the starting surface] + 2 HCOOH → [the surface without its Hf atom and 4 F] + HfF₂(HCOO)₂ + 2 HF", "eV": {"r²SCAN+rVV10": 3.48, "HSE06-D3(BJ)": 2.98, "rev-vdW-DF2": 2.7, "RPBE": 1.0, "ωB97M-V": 3.51}, "agreement": "The 4 methods with dispersion agree on the sign, and span 0.81 eV, or 23% of r²SCAN+rVV10's value. RPBE, without dispersion, has the same sign as r²SCAN+rVV10."}], "notes": ["With 1 HCOO, a ligand is mainly bonded to a neighbouring Hf atom."], "states": {"about": "All of these are r²SCAN+rVV10's, unless a key names another method. An atom's number is its place in the cell, and a bonded neighbour is any atom within about 1.3 times the sum of the covalent radii. A slab's gap and edges are those of the whole thin slab at its k-points, surface states and underside included, so they aren't the material's own. Where a molecule has no bound empty level, its LUMO is a state of its box. The dipole is the whole cell's, and is positive where its positive end is on top. Numbers differ from state to state. Positions are those of the reacting atom, its ligands and their bonded neighbours, or of the atoms around a vacancy, with the vacuum along +z.", "each": [{"state": "the starting surface", "formula": "Hf₂₆O₂₆F₅₂", "other_starts_relaxed_by_dft_lie_higher_by_eV": [0.24], "bonded_neighbours_Å": {"Hf59": "F48 1.88, F13 2.02, F25 2.12, F28 2.12, F46 2.13, F42 2.18, O89 2.20"}, "bonds_that_tie_it_to_the_surface_Å": {"Hf59": [2.02, 2.12, 2.12, 2.13, 2.18, 2.2]}, "bader_charges_e": {"Hf59": 2.86}, "gap_eV": {"r²SCAN+rVV10": 4.99, "HSE06-D3(BJ)": 6.2}, "band_edges_from_the_vacuum_eV": {"r²SCAN+rVV10": {"highest_filled": -8.75, "lowest_empty": -3.75}, "HSE06-D3(BJ)": {"highest_filled": -9.54, "lowest_empty": -3.34}}, "dipole_e_Å": -0.16, "positions_Å": "F13 4.50 -0.51 15.27; F25 7.27 -3.07 15.65; F28 6.74 0.88 15.06; F42 4.94 -2.58 16.37; F46 8.11 -1.32 14.35; F48 6.92 -0.79 17.37; Hf59 6.40 -1.14 15.60; O89 5.67 -2.30 13.86"}, {"state": "the surface with 1 HCOO on its Hf atom and 1 F fewer", "formula": "Hf₂₆CHO₂₈F₅₁", "other_starts_relaxed_by_dft_lie_higher_by_eV": [0.33, 0.38, 0.51, 0.6], "bonded_neighbours_Å": {"Hf58": "F47 1.88, F13 2.00, F28 2.05, F45 2.09, F25 2.15, O88 2.11"}, "bonds_that_tie_it_to_the_surface_Å": {"Hf58": [2.0, 2.05, 2.09, 2.11, 2.15]}, "ligands'_bonds_to_metal_atoms_Å": ["HCOO: O104–Hf55 2.22, O104–Hf58 2.84, O106–Hf59 2.16"], "rise_from_its_starting_place_Å": -0.01, "bader_charges_e": {"Hf58": 2.85, "O104": -1.27, "O106": -1.25, "sum over the ligands": -0.69}, "gap_eV": {"r²SCAN+rVV10": 5.09, "HSE06-D3(BJ)": 6.35}, "dipole_e_Å": 0.08}, {"state": "the surface with 2 HCOO on its Hf atom and 2 F fewer", "formula": "Hf₂₆C₂H₂O₃₀F₅₀", "other_starts_relaxed_by_dft_lie_higher_by_eV": [0.07, 0.2, 0.25, 0.41], "bonded_neighbours_Å": {"Hf57": "F46 1.89, F13 2.02, F44 2.12, F25 2.12, O109 2.10, O103 2.22, O87 2.24"}, "bonds_that_tie_it_to_the_surface_Å": {"Hf57": [2.02, 2.12, 2.12, 2.24]}, "ligands'_bonds_to_metal_atoms_Å": ["HCOO: O103–Hf54 2.33, O103–Hf57 2.22, O105–Hf58 2.20", "HCOO: O107–Hf64 2.07, O109–Hf57 2.10"], "rise_from_its_starting_place_Å": 0.56, "bader_charges_e": {"Hf57": 2.83, "O103": -1.29, "O105": -1.25, "O107": -1.28, "O109": -1.26, "sum over the ligands": -1.35}, "gap_eV": {"r²SCAN+rVV10": 4.86, "HSE06-D3(BJ)": 6.1}, "band_edges_from_the_vacuum_eV": {"r²SCAN+rVV10": {"highest_filled": -8.15, "lowest_empty": -3.29}, "HSE06-D3(BJ)": {"highest_filled": -8.96, "lowest_empty": -2.86}}, "dipole_e_Å": 0.26, "positions_Å": "F13 4.76 -0.85 15.75; F25 4.67 -3.14 16.49; F44 8.16 -1.96 14.99; F46 6.79 -2.52 17.93; Hf54 7.60 -3.34 13.52; Hf57 6.40 -1.96 16.16; Hf58 8.23 -6.59 13.67; Hf64 6.40 2.07 13.31; O87 5.75 -2.42 14.07; O103 6.94 -4.04 15.64; C104 6.79 -5.21 16.13; O105 7.12 -6.26 15.55; H106 6.32 -5.28 17.11; O107 6.90 1.48 15.23; C108 7.32 1.07 16.33; O109 7.22 -0.11 16.74; H110 7.81 1.79 17.00"}, {"state": "HCOOH", "formula": "CH₂O₂", "bonded_neighbours_Å": {"H1": "O2 0.97"}, "bader_charges_e": {"H1": 0.59, "O4": -1.21}}, {"state": "HF", "formula": "HF", "bonded_neighbours_Å": {"H1": "F2 0.92"}, "bader_charges_e": {"H1": 0.72, "F2": -0.72}}, {"state": "the surface without its Hf atom and 4 F", "formula": "Hf₂₅O₂₆F₄₈", "other_starts_relaxed_by_dft_lie_higher_by_eV": [0.02, 0.18, 0.25, 0.31], "bonded_neighbours_Å": {"O84": "Hf52 2.00, Hf49 2.10, Hf50 2.25", "F23": "Hf49 1.91", "Hf52": "F45 1.90, F11 2.25, O84 2.00, O91 2.01, O81 2.18, O86 2.30", "F26": "Hf61 1.88", "Hf49": "F23 1.91, F5 2.12, O99 2.01, O85 2.07, O84 2.10, O98 2.19", "Hf61": "F26 1.88, F47 2.04, F34 2.06, F6 2.07, F33 2.09, F9 2.13, F17 2.20", "F44": "Hf70 1.89", "Hf54": "O81 2.01, O96 2.01, O99 2.02, O94 2.08, F24 2.04, F36 2.16"}, "gap_eV": {"r²SCAN+rVV10": 5.14, "HSE06-D3(BJ)": 6.32}, "dipole_e_Å": -0.27, "positions_Å": "F23 4.69 -2.60 16.43; F26 7.35 1.70 15.04; F44 -0.54 -2.48 16.90; Hf49 3.75 -2.59 14.77; Hf52 7.45 -3.10 13.52; Hf54 4.78 -5.40 12.50; Hf61 6.44 1.83 13.40; O84 5.61 -2.37 13.82"}, {"state": "HfF₂(HCOO)₂", "formula": "HfC₂H₂O₄F₂", "other_starts_relaxed_by_dft_lie_higher_by_eV": [0.1], "bonded_neighbours_Å": {"Hf1": "F2 1.89, F3 1.89, O6 2.14, O8 2.14, O10 2.26, O4 2.26, C9 2.54, C5 2.54"}, "bader_charges_e": {"Hf1": 2.78, "F2": -0.69, "F3": -0.69, "O4": -1.24, "O6": -1.24, "O8": -1.24, "O10": -1.24}, "homo_lumo_gap_eV": {"r²SCAN+rVV10": 5.94, "HSE06-D3(BJ)": 7.36}, "positions_Å": "Hf1 8.86 7.52 7.85; F2 9.52 6.79 9.46; F3 8.07 6.04 6.98; O4 7.69 9.00 6.60; C5 7.00 9.24 7.62; O6 7.26 8.62 8.72; H7 6.19 9.97 7.60; O8 10.55 7.68 6.54; C9 10.91 8.80 7.05; O10 10.24 9.31 7.98; H11 11.80 9.31 6.65"}, {"state": "HfF₄", "formula": "HfF₄", "bonded_neighbours_Å": {"Hf1": "F5 1.89, F2 1.89, F4 1.89, F3 1.89"}, "bader_charges_e": {"Hf1": 2.78, "F5": -0.69}}]}, "run_times": ["r²SCAN+rVV10 relaxation in our DFT code, with the learned potential PET-MAD choosing the steps, 24 runs (99 to 110 atoms): 48 to 323 s each on 16 vCPUs (AMD EPYC, AMD EPYC 9755, Intel Xeon, Intel Xeon 6975P-C).", "r²SCAN+rVV10 single point in our DFT code, with a search for lower electronic states, 24 runs (99 to 110 atoms): 113 to 581 s each on 16 vCPUs (AMD EPYC, AMD EPYC 9755, Intel Xeon, Intel Xeon 6975P-C).", "search for low forms with the learned potential PET-MAD and D3(BJ), 7 runs (99 to 110 atoms): 1,947 to 4,129 s each on 16 vCPUs (AMD EPYC, Intel Xeon).", "search for low forms with the learned potential PET-MAD and D3(BJ) (104 atoms): 1,740 s on 32 vCPUs (AMD EPYC).", "rev-vdW-DF2 single point in our DFT code, with a search for lower electronic states, 5 runs (99 to 110 atoms): 53 to 172 s each on 16 vCPUs (AMD EPYC, AMD EPYC 9755).", "RPBE single point in our DFT code, with a search for lower electronic states, 5 runs (99 to 110 atoms): 50 to 140 s each on 16 vCPUs (AMD EPYC, AMD EPYC 9755, Intel Xeon).", "HSE06-D3(BJ) single point in our DFT code, with a search for lower electronic states, 3 runs (104 to 110 atoms): 24 to 27 s each on one H100.", "ωB97M-V single point in our DFT code, with a search for lower electronic states, 3 runs (104 to 110 atoms): 55 to 79 s each on one H100.", "search for a molecule's low forms with the learned potential OrbMol-v2, 4 runs (2 to 11 atoms): 11 to 26 s each on 8 vCPUs (AMD EPYC, Intel Xeon).", "r²SCAN+rVV10 relaxation of a molecule in our DFT code, with the learned potential OrbMol-v2 choosing the steps, 5 runs (2 to 11 atoms): 12 to 51 s each on 16 vCPUs (AMD EPYC, Intel Xeon).", "r²SCAN+rVV10 single point of a molecule in our DFT code, with a search for lower electronic states, 5 runs (2 to 11 atoms): 32 to 125 s each on 8 vCPUs (AMD EPYC).", "rev-vdW-DF2 single point of a molecule in our DFT code, with a search for lower electronic states, 4 runs (2 to 11 atoms): 18 to 75 s each on 8 vCPUs (AMD EPYC).", "RPBE single point of a molecule in our DFT code, with a search for lower electronic states, 4 runs (2 to 11 atoms): 9 to 46 s each on 8 vCPUs (AMD EPYC).", "HSE06-D3(BJ) single point of a molecule in our DFT code, with a search for lower electronic states, 2 runs (2 to 5 atoms): 19 to 28 s each on 8 vCPUs (AMD EPYC).", "ωB97M-V single point of a molecule in our DFT code, with a search for lower electronic states, 2 runs (2 to 5 atoms): 66 to 72 s each on 8 vCPUs (AMD EPYC).", "HSE06-D3(BJ) single point in our DFT code, with a search for lower electronic states, 2 runs (99 atoms): 599 to 848 s each on 16 vCPUs (AMD EPYC, Intel Xeon).", "ωB97M-V single point in our DFT code, with a search for lower electronic states, 2 runs (99 atoms): 1,665 to 1,842 s each on 16 vCPUs (AMD EPYC).", "HSE06-D3(BJ) single point of a molecule in our DFT code, with a search for lower electronic states, 2 runs (5 to 11 atoms): 11 to 15 s each on one H200.", "ωB97M-V single point of a molecule in our DFT code, with a search for lower electronic states (11 atoms): 26 s on one H200.", "ωB97M-V single point of a molecule in our DFT code, with a search for lower electronic states (5 atoms): 17 s on one H100."]}